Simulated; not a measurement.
{"subject": "Diffusion of one W adatom on Rh(111) with a quarter monolayer of N", "series": ["Adatoms on Rh(111) with a quarter monolayer of N, in which the adatom changes", "W adatoms on Rh(111), with a quarter monolayer of an adsorbate, in which the adsorbate changes"], "substrate": "The cell has Rh₆₄N₄ and one adatom, in 10.69 × 10.69 Å at 60°, and is 23.3 Å high. It was cut from the fcc crystal (a = 3.780 Å in PBEsol), with close-packed rows along x, and its lowest 32 atoms are held. The added element's arrangement is a chosen model, p(2×2) and begun in the fcc hollows, and wasn't compared with others, such as mixed, clustered or misfitted ones. The clean slab was relaxed in each semilocal method, also from one random shake, which found nothing lower by over 0.02 eV. The lowest site's slab was also relaxed without its adatom. It ended under that clean slab, by 0.40 eV in PBEsol (with atoms moved by up to 1.6 Å), 0.41 eV in r²SCAN+rVV10 (with atoms moved by up to 1.6 Å) and 0.41 eV in RPBE (with atoms moved by up to 1.6 Å). So there adsorption energies count from that reconstructed layer, which this cell's size may select, and whose arrangement the site may or may not share. The clean surface's other values, the changes from it and the names of places are of the first structure. No other reconstruction was tried, whatever the real face does.", "method": {"PBEsol": "Plane-wave PAW in the DFT code, with a cutoff of 510 eV (the middle of a smooth one), 3 × 3 k-points centred on Γ, Gaussian smearing of 0.15 eV extrapolated to zero, and a dipole correction. Sites and saddles were run without spin, unless a test of each found a lower magnetic state. Each site and saddle is converged to 0.03 eV/Å on DFT's own forces, and each saddle's DFT curvature along its path is negative or nearly zero, unless a doubt says otherwise. Forces had an SCF tolerance of 1e-6 eV an atom, which is looser than the default. Each energy had the default, and the program's search for lower electronic states. In a magnetic slab that search keeps the order of the slab's moments.", "r²SCAN+rVV10": "Converged in the same way at its own lattice constant (+0.2%), with a cutoff of 510 eV. Its points began at PBEsol's, and it had no search of its own for other sites or paths.", "RPBE": "Converged in the same way at its own lattice constant (+1.9%), with a cutoff of 510 eV. Its points began at PBEsol's, and it had no search of its own for other sites or paths.", "search": "The learned potential PET-MAD-S v1.6.0, corrected to this case's 89 PBEsol points, proposed the structures. From 9 unlike places it found 36 sites and traced 72 paths between sites. Exchange with the surface's atoms isn't covered. Every energy here is DFT's, but which sites a saddle joins, and the stability of each point in other directions, rest on that corrected potential.", "left_out": "The energies have no zero-point or thermal part, and no spin–orbit coupling. The cell is neutral, and the surface has no defects but those named."}, "known_errors": ["No measurement on a strained, capped, alloyed or partly covered metal was compared. Against 87 measured barriers on flat faces, mostly of metals, r²SCAN+rVV10's median error is 26% (0.08 eV), more often too high than too low, which misses our mark of 20%. Between cases that share an adatom or a substrate and differ by over 0.1 eV, it has the right order in 169 of 186 pairs, with a mean error of 47% of the mean difference. The measurements have errors too, and those of different laboratories sometimes differ severalfold. On the 67 that all three have, the median errors are 25% in r²SCAN+rVV10, 26% in PBEsol and 19% in RPBE.", "Against 26 measured adsorption energies of metal atoms, nearly all on metals, r²SCAN+rVV10's median error is 26% (0.53 eV; always guessing the measured median gives 15%), and it binds too strongly in 21. That misses our mark of 10%.", "A harder search from other starts, begun on another potential, was made for 24 random cases of this sort. It changed none of 31 barriers by over 0.03 eV, and 2 more had a value in only one of the searches. Rearranged structures are only met by chance, and it met one over 0.1 eV below the usual search's lowest in 1 of those cases. In one its lowest site was 1.6 eV (20%) higher.", "In 15 random cases on flat metals, two more layers with a finer k-mesh and more vacuum changed barriers by a mean of 0.01 eV (2% of their mean size) and at most 0.03 eV, and adsorption energies by a mean of 0.04 eV (1% or less of their mean size) and at most 0.14 eV. In 1 case the larger cell gave no barrier. In one more the two cells' lowest sites were unlike structures, 2.8 eV apart.", "In 11 random cases on flat metals, a wider cell changed barriers by a mean of 0.01 eV (3% of their mean size) and at most 0.07 eV, and adsorption energies by a mean of 0.04 eV (1% of their mean size) and at most 0.11 eV. In one more the two cells' lowest sites were unlike structures, 1.1 eV apart."], "meanings": "An adsorption energy is from the clean slab and the free atom, and is negative where the atom binds. A barrier for hopping is the highest saddle on the lowest route that was found from the adatom's lowest site to a copy of it, less that site's energy. A structure counts as rearranged, and not as a site, if an atom of the slab has left its place, or if the adatom lies over 2 Å below where it would touch the slab from above (by covalent radii). The capping N isn't counted in that height, so a site may lie between the caps or under them. At a site the N may have moved to the next hollow, but not off the slab.", "doubts": ["Some of these results are doubtful; see the notes after them."], "energies_eV": {"barrier for hopping, in the easiest direction": {"PBEsol": 1.285, "r²SCAN+rVV10": 1.506, "RPBE": 1.173}, "adsorption energy": {"PBEsol": -8.227, "r²SCAN+rVV10": -7.632, "RPBE": -6.83}}, "agreement_between_methods": ["The barrier for hopping spans 0.333 eV among these 3 methods, or 25% of their mean size.", "The adsorption energy spans 1.397 eV among these 3 methods, or 18% of their mean size.", "They agree on the sign of each energy that more than one of them gives."], "rates_per_second": {"about": "At 25, 100, 250 and 400 °C, for crossing one copy of that saddle from the site that its barrier counts from, by transition-state theory with no tunnelling or recrossing. The prefactors haven't been checked against measurements, and an error of 0.1 eV in a barrier changes a rate 49-fold at 25 °C and 5.6-fold at 400 °C.", "hopping, in the easiest direction": {"prefactor": "6.2e12, 7.8e12, 1.1e13, 1.4e13 (assumed to be kT/h, so these rates may be tenfold off or more)", "PBEsol": "1.2e-9, 3.4e-5, 4.6e0, 3.4e3", "r²SCAN+rVV10": "2.2e-13, 3.6e-8, 3.4e-2, 7.4e1", "RPBE": "9.2e-8, 1.1e-3, 5.5e1, 2.3e4", "fastest_over_slowest": "4.3e5, 3.1e4, 1.6e3, 3.1e2"}}, "routes_in_PBEsol": {"barrier for hopping, in the easiest direction": "Routes of this height span the whole plane. On the corrected potential one of them has 5 moves, of 0.0, 1.5, 2.3, 0.0 and 1.5 Å, and advances by (-2.7, -4.6) Å. A move of under 0.3 Å is the surface's own rearrangement, such as a dimer's flip. At its highest saddle it is mostly the surface's atoms that move."}, "sites_and_saddles_in_PBEsol": {"lowest site": {"nearest_neighbours_A": "3 N at 1.91, 1 Rh at 2.33", "height_over_the_clean_slab's_outermost_atom_A": 0.87, "most_displaced_atom_of_the_slab": "N, by 1.55 Å, with its neighbours 3 Rh at 1.88 Å", "adatom's_Bader_charge_e": 1.76, "adatom's_Hirshfeld_moment_muB": 0.0, "change_in_the_work_function_eV": -0.71, "atoms_around_the_adatom_A": "W 0.00 0.00 0.00; N 0.00 1.86 -0.40; N -1.61 -0.93 -0.40; N 1.62 -0.93 -0.39; Rh 0.02 -0.01 -2.33; Rh 1.28 2.28 -1.85; Rh -1.33 -2.25 -1.85; Rh -1.31 2.31 -1.82; Rh -2.66 -0.02 -1.82; Rh 2.68 -0.05 -1.82; Rh 1.38 -2.30 -1.82"}, "saddle of the hop": {"energy_over_the_lowest_site_eV": 1.285, "nearest_neighbours_A": "1 N at 1.83, 1 Rh at 2.27, 1 Rh at 2.45, 1 Rh at 2.51", "height_over_the_clean_slab's_outermost_atom_A": 0.65, "most_displaced_atom_of_the_slab": "N, by 1.51 Å, with its neighbours 1 Rh at 1.87, 2 Rh at 1.88 Å", "adatom's_Bader_charge_e": 1.12, "adatom's_Hirshfeld_moment_muB": 0.0, "change_in_the_work_function_eV": -0.79, "adatom's_rough_share_of_the_motion_along_the_path": 0.0, "atoms_around_the_adatom_A": "W 0.00 0.00 0.00; N 0.99 -1.53 -0.16; Rh 1.17 0.74 -1.81; Rh -1.66 0.59 -1.70; Rh -0.33 -1.79 -1.72; Rh 2.34 -1.70 -1.63; Rh -0.30 2.94 -1.59; Rh -2.96 -1.67 -1.71; Rh -0.29 -0.15 -3.95; N -1.67 3.73 -0.53; Rh 2.34 3.00 -1.66; Rh 3.76 0.62 -1.76"}}, "clean_surface": {"work_function_eV": {"PBEsol": 5.68, "r²SCAN+rVV10": 5.67, "RPBE": 5.42}, "top_layer's_d_band_centre_from_the_Fermi_level_eV": {"PBEsol": {"Rh": -1.96}}, "largest_Hirshfeld_moment_of_an_atom_muB": {"PBEsol": 0.0, "r²SCAN+rVV10": 0.61, "RPBE": 0.0}}, "free_atom": {"moment_muB": {"PBEsol": 6.0, "r²SCAN+rVV10": 6.0, "RPBE": 6.0}, "note": "Each is that method's lowest state, while the real atom has 4 unpaired electrons (by ASE's table)."}, "notes_on_the_results": {"doubts": ["The search in PBEsol stopped at its limit of paths or time, with rival routes untraced, so a barrier may be too high, and the direction that is called the easiest is only the easiest that was found.", "PBEsol converged on a lower saddle than the one given, which the search's last paths don't include, so it may have missed a lower route.", "The clean slab is magnetic in r²SCAN+rVV10 (up to 0.61 μB on an atom), but not in PBEsol and RPBE. That magnetism may be an error of the functional, which its values then carry."]}, "run_times": ["r²SCAN+rVV10 relaxation of a bulk metal in the DFT code (1 atoms): 9 s on 8 vCPUs (AMD EPYC).", "r²SCAN+rVV10 relaxation of a clean slab (68 atoms): 1,416 s on 16 vCPUs (AMD EPYC).", "PBEsol relaxation of a bulk metal in the DFT code (1 atoms): 8 s on 8 vCPUs (AMD EPYC).", "PBEsol relaxation of a clean slab, 2 runs (68 atoms): 44 to 264 s each on 16 vCPUs (AMD EPYC).", "search for sites and paths on the learned potential PET-MAD-S v1.6.0 (69 atoms): 4,179 s on 8 vCPUs (AMD EPYC).", "PBEsol single points that steer the search in the DFT code, 23 runs (69 atoms): 11 to 35 s each on one H100.", "search for sites and paths on the learned potential PET-MAD-S v1.6.0, corrected to the DFT points so far, 5 runs (69 atoms): 5,034 to 8,378 s each on 16 vCPUs (AMD EPYC, Intel Xeon).", "PBEsol points that settle a minimum, and its search for lower states, in the DFT code (69 atoms): 39 s on one H100.", "PBEsol points that settle a saddle, and its search for lower states, in the DFT code, 6 runs (69 atoms): 43 to 61 s each on one H100.", "PBEsol single point of a clean slab, with the search for lower states, in the DFT code (68 atoms): 225 s on 16 vCPUs (AMD EPYC).", "PBEsol states of a free atom in the DFT code (1 atoms): 14 s on 8 vCPUs (AMD EPYC).", "r²SCAN+rVV10 single point of a clean slab, with the search for lower states, in the DFT code (68 atoms): 591 s on 16 vCPUs (AMD EPYC).", "r²SCAN+rVV10 states of a free atom in the DFT code (1 atoms): 32 s on 8 vCPUs (AMD EPYC).", "r²SCAN+rVV10 points that settle a minimum, and its search for lower states, in the DFT code (69 atoms): 59 s on one H100.", "r²SCAN+rVV10 points that settle a saddle, and its search for lower states, in the DFT code, 2 runs (69 atoms): 62 to 78 s each on one H100.", "RPBE relaxation of a bulk metal in the DFT code (1 atoms): 8 s on 8 vCPUs (AMD EPYC).", "RPBE relaxation of a clean slab, 2 runs (68 atoms): 68 to 377 s each on 16 vCPUs (AMD EPYC).", "RPBE single point of a clean slab, with the search for lower states, in the DFT code (68 atoms): 541 s on 16 vCPUs (AMD EPYC).", "RPBE states of a free atom in the DFT code (1 atoms): 16 s on 8 vCPUs (AMD EPYC).", "RPBE points that settle a minimum, and its search for lower states, in the DFT code (69 atoms): 41 s on one H100.", "RPBE points that settle a saddle, and its search for lower states, in the DFT code, 2 runs (69 atoms): 43 to 45 s each on one H100.", "PBEsol relaxation of a clean slab (68 atoms): 15 s on one H100.", "PBEsol single point of a clean slab, with the search for lower states, in the DFT code (68 atoms): 23 s on one H100.", "r²SCAN+rVV10 relaxation of a clean slab (68 atoms): 20 s on one H100.", "r²SCAN+rVV10 single point of a clean slab, with the search for lower states, in the DFT code (68 atoms): 32 s on one H100.", "RPBE relaxation of a clean slab (68 atoms): 13 s on one H100.", "RPBE single point of a clean slab, with the search for lower states, in the DFT code (68 atoms): 24 s on one H100."]}